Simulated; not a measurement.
{"formula": "SrCl2", "space_group": "Fm-3m", "property": "refractive index and optical absorption", "method": {"name": "r²SCAN+rVV10 by independent particles, moved to HSE06's gap, without excitons, local fields, phonons or spin–orbit coupling", "program": "dft", "known_error": "In our tests on 54 crystals with direct gaps over 1.2 eV, it missed the refractive index measured below the gap by 3% on average, while Abbe numbers were about a quarter too high, and absorption near the edge was often only half the measured."}, "notes": ["The onsets rest on HSE06's gap, which is too narrow in such halides, and leave out excitons, which lower a real edge and so take back part of that error. In our tests on five, that gap lay from 1.5 eV under the measured edge of absorption to 0.3 above it.", "The remaining notes are on the crystal's structure and ground state.", "A real form can lie above another if it is made at high pressure or temperature. DFT can also misrank two forms, as r²SCAN puts rutile above anatase, and hcp Co above bcc.", "The gap of a halide in r²SCAN+rVV10 is typically 25 to 35% too narrow, by our tests."], "caution": "The crystal's structure or ground state is in some doubt; see the notes after the results.", "values": {"refractive_index_at_long_wavelengths": 1.69, "electronic_permittivity": 2.87, "refractive_index_at_589_nm": 1.71, "abbe_number": 50, "onset_of_direct_absorption_at_1_per_μm_eV": 7.16, "onset_above_band_gap_eV": 0.5, "onset_of_direct_absorption_at_10_per_μm_eV": 7.62, "direct_absorption_at_589_nm_per_μm": 0, "efficiency_of_an_ideal_solar_cell_0.5_μm_thick_by_direct_absorption_percent": 0.0}, "measured": ["Measured: electronic permittivity 2.72 (fluorite).", "Measured: electronic permittivity 2.86 (single crystal, 300 K, from classical oscillator fit to measured reflectivity, far-infrared reflectivity).", "Measured: refractive index 1.65 (at 589 nm)."], "structure": {"cell": {"a": 6.951}, "sites": [["Sr", "4a", 0, 0, 0], ["Cl", "8c", 0.25, 0.25, 0.25]], "relaxed_in": "r²SCAN+rVV10", "starting_structure": "a measured one from the Crystallography Open Database"}, "ground_state": {"method": "r²SCAN+rVV10", "program": "dft", "energy_above_hull_meV_per_atom": 9, "magnetic_order": "none"}, "notes_on_the_results": {"notes": ["Every transition is moved up by 0.94 eV, which makes the least direct gap 6.82 eV, as in HSE06. The band gap in HSE06 is 6.67 eV, and without phonons nothing is absorbed between the two.", "The transition across r²SCAN+rVV10's least direct gap, at X, is forbidden or nearly so: its Kane energy 2|p|²/m is under 0.01 eV. The first transition at that point whose mean Kane energy is 1 eV or more lies 1.94 eV higher.", "Direct absorption that is under 1 per μm, but can still matter in a thick piece, begins at the least direct gap of 6.82 eV.", "Up to 14 eV, the mean ε₂, smoothed, has peaks of 7.8 at 9.1 eV and 4.6 at 11.4 eV.", "The remaining notes are on the crystal's structure and ground state.", "The crystal lies 9 meV per atom above another structure of this formula, one built by analogy with a form of EuCl₂, in space group Pnma."]}, "run_times": {"this_property": ["HSE06 single point (3 atoms, 4×4×4 k-mesh): 5 s on 16 vCPUs (AMD EPYC).", "r²SCAN+rVV10 single point with independent-particle optics, 2 runs (3 atoms, 6×6×6 k-mesh): 5 s (1 k-point for the optics, 16 empty bands) and 8 s (22 empty bands) on 4 vCPUs (AMD EPYC).", "Together these used 2.2 vCPU-minutes."]}}